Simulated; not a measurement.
{"formula": "Y4Hf3O12", "space_group": "P-1", "property": "band gap under pressure", "method": {"name": "r²SCAN, from cells of slightly less and more volume with the shape and atoms relaxed, at 0 K", "program": "dft", "known_error": "In our tests of r²SCAN on nine mostly stiff crystals without moments, the gap's dE/d ln V was on average 1.0 eV from the measured one and its dE/dP 7 meV per GPa, though a soft crystal's error per GPa can be many times that."}, "notes": ["The slopes leave out spin–orbit coupling, which can change them.", "The remaining notes are on the crystal's structure and ground state.", "The gap in r²SCAN is typically 20 to 30% too narrow, by our tests."], "caution": "The crystal's structure or ground state is in some doubt; see the notes after the results.", "values": {"gap_slope_with_pressure_meV_per_GPa": 14.1, "gap_slope_with_log_volume_eV": -2.45, "least_direct_gap_slope_with_log_volume_eV": -3.26, "hydrostatic_bulk_modulus_GPa": 174}, "structure": {"cell": {"a": 6.336, "b": 6.432, "c": 12.714, "alpha": 99.26, "beta": 99.21, "gamma": 99.31}, "sites": [["Y", "2i", 0.1139, 0.1332, 0.4016], ["Y", "2i", 0.1909, 0.3888, 0.6822], ["Y", "2i", 0.2045, 0.3902, 0.1815], ["Y", "2i", 0.358, 0.6951, 0.9483], ["Hf", "2i", 0.1073, 0.1426, 0.9055], ["Hf", "2i", 0.3525, 0.6708, 0.4476], ["Hf", "2i", 0.4911, 0.9929, 0.7467], ["O", "2i", 0.0647, 0.8337, 0.9622], ["O", "2i", 0.0698, 0.4129, 0.8426], ["O", "2i", 0.0916, 0.8182, 0.4615], ["O", "2i", 0.0952, 0.4338, 0.343], ["O", "2i", 0.1796, 0.0545, 0.7165], ["O", "2i", 0.1851, 0.0328, 0.2039], ["O", "2i", 0.3132, 0.402, 0.028], ["O", "2i", 0.3287, 0.423, 0.534], ["O", "2i", 0.4223, 0.076, 0.9046], ["O", "2i", 0.4263, 0.7005, 0.2944], ["O", "2i", 0.4273, 0.6835, 0.7783], ["O", "2i", 0.476, 0.1161, 0.4106]], "relaxed_in": "r²SCAN", "starting_structure": "a guess, made by putting other elements into another crystal's structure, and relaxing or resizing it with learned potentials"}, "ground_state": {"method": "r²SCAN", "program": "dft", "energy_above_hull_meV_per_atom": 10, "band_gap_eV": 5.05, "band_gap_with_spin_orbit_eV": 5.04, "magnetic_order": "none"}, "notes_on_the_results": {"notes": ["With 2% less and more volume (steps of 0.02 in ln V), and the shape and atoms relaxed, the pressure changes by +3.66 and −3.29 GPa, which is a bulk modulus of 174 GPa. Each 1% of volume changes a by 0.25%, b by 0.35% and c by 0.40%, and the angles too.", "The r²SCAN gap changes by +48 meV when squeezed and by −51 meV when stretched, so dE/d ln V is −2.45 eV and dE/dP is 14.1 meV per GPa.", "The least direct gap changes by +64 meV when squeezed and by −67 meV when stretched, so its dE/d ln V is −3.26 eV and its dE/dP is 18.8 meV per GPa.", "The remaining notes are on the crystal's structure and ground state.", "The crystal lies 10 meV per atom above another structure of this formula, one from our own calculations in space group P-1 too but with its atoms arranged differently."]}, "run_times": {"this_property": ["r²SCAN relaxation in a fixed cell, 11 runs (38 atoms, 100 k-points): from 47 s (3 steps) to 2.5 min (6 steps) on 16 vCPUs (AMD EPYC), summing to 21 min.", "r²SCAN single point with band energies, 3 runs (38 atoms, 24 k-points): from 28 s (bands at 61 k-points) to 36 s (bands at 60 k-points) on 16 vCPUs (AMD EPYC), summing to 96 s.", "Together these used 6.0 vCPU-hours."]}}